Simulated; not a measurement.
{"material": "Hf0.5Zr0.5O2 with Y on 6.25% of the cation sites and compensating vacancies on 1.56% of the O sites, as a (001) film at -1% biaxial strain", "series": ["Hf0.5Zr0.5O2 with 2 X on cation sites and 1 anion vacancy, in a cell of 32 formula units, as a (001) film at -1% strain: the element X changes", "Hf0.5Zr0.5O2 with 2 Y on cation sites and 1 anion vacancy, in a cell of 32 formula units, as a (001) film: the strain changes", "Fluorite oxides with 2 Y on cation sites and 1 anion vacancy, in a cell of 32 formula units, as a (001) film at -1% strain: the host changes"], "method": "Plane-wave PAW DFT in our DFT code, with static nuclei, in a neutral periodic cell of 32 formula units, Hf15Zr15Y2O63. Structures were searched with the learned potential PET-MAD, which also proposed the steps, and relaxed on r²SCAN+rVV10's forces at the k-point (¼, ¼, ¼). Values in r²SCAN, PBEsol and LDA are each relaxed again in that functional, on its own lattice, and HSE06's are single points on the r²SCAN+rVV10 structures. Energies, gaps and charges are taken on four k-points that include Γ, after a search for lower electronic states, which also tries spin in the main method, and in the others if the gap is narrow. A gap is between the last filled and the first empty level there, a defect's included. The smooth cutoff is centred at 570 eV, or 510 eV in HSE06. The film is a bulk cell with no surfaces, whose plane is held at this strain from the same composition's stress-free polar phase (positive is tensile). It can stretch and shear out of that plane. The polar phase's long axis is a, its polar and spacer layers alternate along b, and its polar axis is c. Space groups are those of the pure oxides. The starting state was tested for a plateau by relaxing its atoms further, towards 0.001 eV/Å, and then its cell if they moved, and any fall of over 0.5 meV per formula unit was kept. The reversed states and any minimum on a route weren't tested so. The cations are in one fixed quasi-random arrangement. Coordinations are Hoppe's effective ones, with their weighted bond lengths. The dopants' and vacancies' sites aren't searched again in the reversed state, so it can differ in energy. Uniform reversal is a climbing elastic band on which the rows of anions along c are held in step, as is the ions' net shift along a and b. The atoms are otherwise free. A barrier is its top over the starting state. That top wasn't tested for a second unstable direction, so a lower way may lie beside it. The polarisation is half the charge that a reversal moves along c, by Berry phases. Those phases, and the images' and the reversed state's energies, are at (¼, ¼, ¼). The steepest slope is the field along c at which the band's own path would run downhill throughout. Nothing is relaxed in a field, so it only estimates the intrinsic coercive field. Real films switch by nuclei and moving walls, at lower fields. The free path holds no atoms, and its barrier depends on the cell's size. It was searched with PET-MAD, on which its way between the saddles rests. The other methods have only the saddle that is highest in the main one.", "known_errors": ["The checks against measurements give mean differences, for r²SCAN+rVV10 unless another method is named. Our marks were set beforehand. A value's is in brackets, and changes between compositions or stresses have to be within 50% of their size, with 80% going the right way.", "The polarisation by the tetragonal route, against spontaneous ones inferred from Y-doped HfO2 films: 12% off on 3 values (mark 20%). This met our marks.", "That polarisation, against √3 times the remanent one of (111) HfO2 films with Ce, Y or Zr: 2.1 times as large on 5 values (mark 20%); the changes are 46% off; 2 of 2 go the right way. This missed our marks. A remanent value counts only the part of a film that is polar and switches.", "The steepest slope of a uniform reversal's energy against its polarisation, on the route where it's least, against the coercive fields along c of (111) HfO2 films with Ce, Y or Zr: 7.7 times as large on 5 values (mark 50%). This missed our marks. Films switch by nuclei and moving walls.", "Barriers have no measured values. Other dopants weren't checked, nor the effects of vacancies or strain.", "VASP's r²SCAN+rVV10 differs by 4% on 22 barriers (of 74 meV per formula unit on average).", "In undoped crystals, on 24 barriers (of 106 meV per formula unit on average), the differences from the RPA are 5% for r²SCAN+rVV10, 7% for r²SCAN, 5% for PBEsol, 9% for LDA and 12% for HSE06.", "The free path is searched twice, the second time harder, and the lower sound one is kept. ", "Our DFT code warns that the Berry phases' mesh is coarse, but 2×2×4 k-points changed 15 polarisations by 0.3% at most.", "Another quasi-random arrangement of the dopants changed 48 uniform barriers by 11% on average, and 37 meV per formula unit at most."], "starting_state": {"r²SCAN+rVV10": {"a_b_c_A": [5.21, 5.004, 5.126], "angles_deg": [89.6, 90.0, 90.0], "volume_per_cation_site_A3": 33.41, "by_element": {"Y": {"coordination": 6.4, "bond_A": 2.248, "bader_charge_e": 2.23}, "Hf": {"coordination": 6.7, "bond_A": 2.124, "bader_charge_e": 2.73}, "Zr": {"coordination": 6.6, "bond_A": 2.134, "bader_charge_e": 2.68}, "O": {"coordination": 3.4, "bond_A": 2.132, "bader_charge_e": -1.36}}, "mean_anion_shifts_from_fluorite_A": {"tetragonal_along_a": 0.336, "polar_along_c": 0.278, "antipolar_along_c": 0.274}, "mean_stress_in_the_plane_GPa": -4.7}, "gap_eV": {"r²SCAN+rVV10": 3.8, "HSE06": 4.91}}, "uniform_reversal": {"by the tetragonal structure": {"motion": "The threefold oxygens go back through their fluorite sites, and the same layers end polar.", "barrier_meV_per_formula_unit": {"r²SCAN+rVV10": 45.3, "r²SCAN": 46.1, "PBEsol": 42.3, "LDA": 37.5, "HSE06": 42.9}, "polarisation_uC_per_cm2": {"r²SCAN+rVV10": 51.4, "r²SCAN": 50.0, "PBEsol": 51.9, "LDA": 53.2}, "steepest_slope_as_a_field_there_and_back_MV_per_cm": {"r²SCAN+rVV10": [10.6, 7.7], "r²SCAN": [10.6, 7.6], "PBEsol": [10.0, 7.3], "LDA": [9.2, 6.7]}, "reversed_state's_energy_meV_per_formula_unit": {"r²SCAN+rVV10": 17.4, "r²SCAN": 17.2, "PBEsol": 15.8, "LDA": 15.7}, "r²SCAN+rVV10": {"tetragonal_minimum": "yes", "anions'_mean_travel_against_the_cations_A": 0.544, "effective_charge_of_an_anion_over_that_travel_e": -2.0, "images": {"charge_switched_uC_per_cm2": [0.0, 6.4, 13.2, 20.7, 29.3, 38.7, 49.2, 62.1, 75.7, 81.8, 89.0, 96.2, 102.8], "energy_meV_per_formula_unit": [0.0, 6.5, 20.8, 34.7, 40.3, 35.7, 30.3, 37.4, 45.1, 42.7, 34.1, 22.8, 17.4], "largest_force_left_eV_per_A": 0.03}}, "top": {"r²SCAN+rVV10": {"a_b_c_A": [5.21, 5.004, 5.124], "angles_deg": [91.1, 90.1, 90.0], "volume_per_cation_site_A3": 33.39, "by_element": {"Y": {"coordination": 6.9, "bond_A": 2.263, "bader_charge_e": 2.24}, "Hf": {"coordination": 6.4, "bond_A": 2.119, "bader_charge_e": 2.73}, "Zr": {"coordination": 6.5, "bond_A": 2.136, "bader_charge_e": 2.69}, "O": {"coordination": 3.3, "bond_A": 2.134, "bader_charge_e": -1.36}}, "mean_anion_shifts_from_fluorite_A": {"tetragonal_along_a": 0.275, "polar_along_c": -0.117, "antipolar_along_c": -0.098}, "mean_stress_in_the_plane_GPa": -4.6}, "gap_eV": {"r²SCAN+rVV10": 4.19, "HSE06": 5.31}}}, "with the layers changing roles": {"motion": "The spacer layers turn polar as the polar ones turn into spacers. Halfway is the Pbcn structure, or the tetragonal one where the antipolar shift vanishes.", "barrier_meV_per_formula_unit": {"r²SCAN+rVV10": 51.7, "r²SCAN": 51.2, "PBEsol": 48.3, "LDA": 44.2, "HSE06": 48.1}, "polarisation_uC_per_cm2": {"r²SCAN+rVV10": 51.5, "r²SCAN": 49.9, "PBEsol": 51.8, "LDA": 53.3}, "steepest_slope_as_a_field_there_and_back_MV_per_cm": {"r²SCAN+rVV10": [10.8, 8.3], "r²SCAN": [10.5, 8.0], "PBEsol": [10.4, 7.6], "LDA": [9.5, 7.0]}, "reversed_state's_energy_meV_per_formula_unit": {"r²SCAN+rVV10": 20.7, "r²SCAN": 20.0, "PBEsol": 20.4, "LDA": 21.7}, "antipolar_shift_near_halfway_A": {"r²SCAN+rVV10": 0.01, "r²SCAN": 0.01, "PBEsol": 0.01, "LDA": 0.01}, "r²SCAN+rVV10": {"anions'_mean_travel_against_the_cations_A": 0.545, "effective_charge_of_an_anion_over_that_travel_e": -2.0, "images": {"charge_switched_uC_per_cm2": [0.0, 8.7, 16.3, 23.6, 31.1, 39.7, 49.4, 59.8, 68.0, 74.2, 84.8, 94.1, 103.0], "energy_meV_per_formula_unit": [0.0, 10.8, 27.6, 39.3, 43.2, 40.0, 35.9, 41.5, 49.0, 51.6, 45.3, 30.4, 20.7], "largest_force_left_eV_per_A": 0.03}}, "top": {"r²SCAN+rVV10": {"a_b_c_A": [5.21, 5.004, 5.124], "angles_deg": [90.1, 90.9, 90.0], "volume_per_cation_site_A3": 33.39, "by_element": {"Y": {"coordination": 6.8, "bond_A": 2.262, "bader_charge_e": 2.24}, "Hf": {"coordination": 6.4, "bond_A": 2.118, "bader_charge_e": 2.73}, "Zr": {"coordination": 6.5, "bond_A": 2.135, "bader_charge_e": 2.69}, "O": {"coordination": 3.3, "bond_A": 2.132, "bader_charge_e": -1.36}}, "mean_anion_shifts_from_fluorite_A": {"tetragonal_along_a": 0.276, "polar_along_c": -0.107, "antipolar_along_c": 0.107}, "mean_stress_in_the_plane_GPa": -4.9}, "gap_eV": {"r²SCAN+rVV10": 4.09, "HSE06": 5.2}}}, "across the cation planes": {"motion": "The threefold oxygens go on through a plane of cations, by the Pbcm structure. That moves charge the opposite way to the other two routes.", "barrier_meV_per_formula_unit": {"r²SCAN+rVV10": 146.8, "r²SCAN": 156.3, "PBEsol": 148.4, "LDA": 147.6, "HSE06": 173.5}, "polarisation_uC_per_cm2": {"r²SCAN+rVV10": 66.2, "r²SCAN": 67.1, "PBEsol": 66.2, "LDA": 66.7}, "steepest_slope_as_a_field_there_and_back_MV_per_cm": {"r²SCAN+rVV10": [17.6, 16.7], "r²SCAN": [18.2, 17.6], "PBEsol": [17.9, 17.5], "LDA": [19.2, 18.4]}, "reversed_state's_energy_meV_per_formula_unit": {"r²SCAN+rVV10": 3.1, "r²SCAN": 3.2, "PBEsol": 2.9, "LDA": 2.7}, "r²SCAN+rVV10": {"anions'_mean_travel_against_the_cations_A": 0.703, "effective_charge_of_an_anion_over_that_travel_e": -1.99, "images": {"charge_switched_uC_per_cm2": [0.0, 7.8, 18.3, 31.3, 47.2, 65.1, 83.9, 100.3, 114.0, 124.6, 132.4], "energy_meV_per_formula_unit": [0.0, 9.1, 44.0, 88.2, 129.1, 146.7, 130.0, 88.6, 41.7, 11.7, 3.1], "largest_force_left_eV_per_A": 0.06}}, "top": {"r²SCAN+rVV10": {"a_b_c_A": [5.21, 5.004, 5.047], "angles_deg": [90.5, 89.9, 90.0], "volume_per_cation_site_A3": 32.89, "by_element": {"Y": {"coordination": 6.1, "bond_A": 2.26, "bader_charge_e": 2.23}, "Hf": {"coordination": 6.2, "bond_A": 2.104, "bader_charge_e": 2.71}, "Zr": {"coordination": 6.0, "bond_A": 2.117, "bader_charge_e": 2.67}, "O": {"coordination": 3.1, "bond_A": 2.104, "bader_charge_e": -1.35}}, "mean_anion_shifts_from_fluorite_A": {"tetragonal_along_a": 0.356, "polar_along_c": 0.615, "antipolar_along_c": 0.615}, "mean_stress_in_the_plane_GPa": -3.7}, "gap_eV": {"r²SCAN+rVV10": 3.85, "HSE06": 4.9}}}}, "easiest_uniform_route": {"r²SCAN+rVV10": "by the tetragonal structure", "r²SCAN": "by the tetragonal structure", "PBEsol": "by the tetragonal structure", "LDA": "by the tetragonal structure", "HSE06": "by the tetragonal structure"}, "lowest_free_path_found": {"search": "PET-MAD relaxed 14 paths, towards 3 reversed states. The one that was kept, by its r²SCAN+rVV10 top, began as the route across the cation planes, taken by single rows of oxygen. It has 10 high summits in PET-MAD, of which r²SCAN+rVV10 refined 1.", "barrier_meV_per_formula_unit": {"r²SCAN+rVV10": 32.2, "r²SCAN": 31.5, "PBEsol": 29.8, "LDA": 33.2, "HSE06": 33.7}, "PET-MAD": {"deepest_well_on_the_way_under_both_polar_states_meV_per_formula_unit": 32}, "r²SCAN+rVV10": {"barrier_eV_per_cell": 1.03, "barrier_over_the_lowest_uniform_one": 0.71, "rows_of_oxygen_at_the_top": {"under a fifth of the way": 0, "on their way": 3, "over four fifths of the way": 5}}, "top": {"r²SCAN+rVV10": {"a_b_c_A": [5.21, 5.004, 5.148], "angles_deg": [92.7, 90.3, 90.0], "volume_per_cation_site_A3": 33.52, "by_element": {"Y": {"coordination": 6.4, "bond_A": 2.247, "bader_charge_e": 2.24}, "Hf": {"coordination": 6.6, "bond_A": 2.117, "bader_charge_e": 2.72}, "Zr": {"coordination": 6.6, "bond_A": 2.135, "bader_charge_e": 2.68}, "O": {"coordination": 3.3, "bond_A": 2.128, "bader_charge_e": -1.36}}, "mean_anion_shifts_from_fluorite_A": {"tetragonal_along_a": 0.288, "polar_along_c": 0.866, "antipolar_along_c": 0.863}, "mean_stress_in_the_plane_GPa": -4.2}, "gap_eV": {"r²SCAN+rVV10": 4.07, "HSE06": 5.19}}}, "changes": {"from": "Hf0.5Zr0.5O2 with Y on 6.25% of the cation sites and compensating vacancies on 1.56% of the O sites, as a (001) film at 0% biaxial strain", "the barrier to uniform reversal by the tetragonal structure, in meV per formula unit": {"r²SCAN+rVV10": -2.2, "PBEsol": -3.1, "LDA": -3.1, "HSE06": -2.9, "methods_agree_on_the_sign": "yes among these, but there is no value in r²SCAN", "note": "The other case's record lists a doubt on this."}, "the barrier to uniform reversal with the layers changing roles, in meV per formula unit": {"r²SCAN+rVV10": 1.6, "PBEsol": 1.0, "LDA": -1.5, "HSE06": 1.5, "methods_agree_on_the_sign": "too close to tell among these, but there is no value in r²SCAN", "note": "The other case's record lists a doubt on this."}, "the barrier to uniform reversal across the cation planes, in meV per formula unit": {"r²SCAN+rVV10": -2.9, "r²SCAN": -5.0, "PBEsol": -3.4, "LDA": -2.0, "HSE06": -5.8, "methods_agree_on_the_sign": "too close to tell"}, "the barrier on the lowest free path found, in meV per formula unit": {"r²SCAN+rVV10": -1.9, "r²SCAN": -2.0, "PBEsol": -1.3, "LDA": -0.8, "HSE06": -1.5, "methods_agree_on_the_sign": "too close to tell", "note": "The other case's record lists a doubt on this."}, "the polarisation that reverses by the tetragonal structure, in μC/cm²": {"r²SCAN+rVV10": 2.8, "r²SCAN": 3.1, "PBEsol": 2.6, "LDA": 2.1, "methods_agree_on_the_sign": "yes"}, "the polarisation that reverses across the cation planes, in μC/cm²": {"r²SCAN+rVV10": -0.5, "r²SCAN": -0.8, "PBEsol": -0.3, "LDA": 0.1, "methods_agree_on_the_sign": "too close to tell"}}, "r²SCAN+rVV10_structure_at_the_top_by_the_tetragonal_structure": {"cell_A": [[10.419, 0.0, 0.0], [0.0, 10.009, 0.0], [-0.027, -0.189, 10.246]], "fractional_positions": {"Y": "0.9914 0.0055 0.0246; 0.2518 0.5068 0.2787", "Hf": "0.9897 0.0078 0.5288; 0.0038 0.2537 0.7762; 0.9923 0.5028 0.5246; 0.0139 0.7507 0.2749; 0.2393 0.2443 0.5291; 0.2386 0.7412 0.5275; 0.5138 0.2412 0.2836; 0.5012 0.2509 0.7779; 0.5125 0.5109 0.0138; 0.4936 0.5052 0.5238; 0.5107 0.7408 0.2759; 0.7553 0.0095 0.7772; 0.7353 0.2465 0.0331; 0.7395 0.2446 0.5326; 0.7398 0.7561 0.0244", "Zr": "0.0148 0.2467 0.2768; 0.9949 0.5092 0.0284; 0.0045 0.7484 0.7766; 0.2540 0.0016 0.2740; 0.2524 0.9994 0.7701; 0.2374 0.2378 0.0110; 0.2537 0.5052 0.7765; 0.2428 0.7518 0.0225; 0.4936 0.0033 0.0229; 0.4894 0.0041 0.5247; 0.5034 0.7524 0.7692; 0.7631 0.0069 0.2810; 0.7609 0.5041 0.2764; 0.7584 0.5079 0.7757; 0.7432 0.7470 0.5241", "O": "0.1452 0.1246 0.1487; 0.1060 0.1099 0.3962; 0.1402 0.1139 0.6440; 0.1103 0.1268 0.8912; 0.1119 0.3715 0.1330; 0.1575 0.3561 0.3923; 0.0864 0.3609 0.6313; 0.1556 0.3670 0.8792; 0.1425 0.6264 0.1398; 0.1045 0.6196 0.4013; 0.1427 0.6123 0.6470; 0.1061 0.6200 0.8946; 0.1002 0.8680 0.1429; 0.1722 0.8570 0.3810; 0.0864 0.8607 0.6283; 0.1533 0.8663 0.8820; 0.3906 0.1602 0.1437; 0.3574 0.1364 0.4018; 0.3910 0.1311 0.6530; 0.3549 0.1225 0.8953; 0.4164 0.3900 0.3723; 0.3420 0.3826 0.6362; 0.3991 0.3737 0.9109; 0.4004 0.6139 0.1473; 0.3665 0.6455 0.4071; 0.3917 0.6281 0.6515; 0.3600 0.6269 0.9000; 0.3398 0.8991 0.1201; 0.4214 0.8992 0.3633; 0.3401 0.8843 0.6249; 0.4021 0.8827 0.8772; 0.6391 0.1120 0.1516; 0.6115 0.1117 0.4043; 0.6384 0.1203 0.6542; 0.6009 0.1314 0.9023; 0.5781 0.3632 0.1354; 0.6688 0.3545 0.3806; 0.5869 0.3635 0.6352; 0.6536 0.3785 0.8912; 0.6520 0.6162 0.1409; 0.6082 0.6079 0.3927; 0.6428 0.6161 0.6420; 0.6093 0.6298 0.8904; 0.5796 0.8527 0.1237; 0.6666 0.8523 0.3713; 0.5876 0.8629 0.6278; 0.6508 0.8801 0.8876; 0.8831 0.1462 0.1559; 0.8601 0.1379 0.4064; 0.8907 0.1385 0.6512; 0.8487 0.1462 0.8963; 0.8399 0.3953 0.1204; 0.9164 0.3955 0.3708; 0.8380 0.3927 0.6250; 0.9114 0.3990 0.8730; 0.8977 0.6373 0.1532; 0.8580 0.6344 0.4017; 0.8928 0.6360 0.6493; 0.8556 0.6383 0.9029; 0.8352 0.8900 0.1312; 0.9182 0.8941 0.3755; 0.8321 0.9003 0.6187; 0.8976 0.8895 0.8651"}}, "run_times": ["tighter r²SCAN+rVV10 relaxations of the phases in our DFT code, 6 runs (95 atoms): 61 to 180 s each on 8 vCPUs (AMD EPYC, AMD EPYC 9755, Intel Xeon).", "one route's r²SCAN+rVV10 relaxations and elastic bands in our DFT code, with starts and steps from PET-MAD, 3 runs (95 atoms): 1,023 to 1,788 s each on 8 vCPUs (AMD EPYC, Intel Xeon).", "a search for paths with PET-MAD, and its r²SCAN+rVV10 saddles in our DFT code, 2 runs (95 atoms): 1,663 to 1,848 s each on 16 vCPUs (AMD EPYC, Intel Xeon).", "r²SCAN+rVV10 single points in our DFT code, with a search for lower electronic states and Bader charges (95 atoms): 1,573 s on 8 vCPUs (AMD EPYC).", "the phases, bands and saddle relaxed again in r²SCAN, in our DFT code, with steps from PET-MAD (95 atoms): 1,837 s on 8 vCPUs (AMD EPYC).", "tighter r²SCAN relaxations of the phases in our DFT code (95 atoms): 446 s on 8 vCPUs (Intel Xeon).", "r²SCAN single points in our DFT code, with a search for lower electronic states (95 atoms): 955 s on 8 vCPUs (Intel Xeon).", "the phases, bands and saddle relaxed again in PBEsol, in our DFT code, with steps from PET-MAD (95 atoms): 1,498 s on 8 vCPUs (Intel Xeon).", "tighter PBEsol relaxations of the phases in our DFT code (95 atoms): 313 s on 8 vCPUs (Intel Xeon).", "PBEsol single points in our DFT code, with a search for lower electronic states (95 atoms): 648 s on 8 vCPUs (Intel Xeon).", "the phases, bands and saddle relaxed again in LDA, in our DFT code, with steps from PET-MAD (95 atoms): 1,639 s on 8 vCPUs (AMD EPYC).", "tighter LDA relaxations of the phases in our DFT code (95 atoms): 334 s on 8 vCPUs (Intel Xeon).", "LDA single points in our DFT code, with a search for lower electronic states (95 atoms): 409 s on 8 vCPUs (Intel Xeon).", "HSE06 single points in our DFT code, with a search for lower electronic states (95 atoms): 4,464 s on 16 vCPUs (Intel Xeon).", "r²SCAN+rVV10 single points in our DFT code, with a search for lower electronic states and Berry phases (95 atoms): 1,725 s on 8 vCPUs (AMD EPYC).", "r²SCAN single points in our DFT code, with a search for lower electronic states and Berry phases (95 atoms): 2,085 s on 8 vCPUs (AMD EPYC).", "PBEsol single points in our DFT code, with a search for lower electronic states and Berry phases (95 atoms): 573 s on 8 vCPUs (Intel Xeon).", "LDA single points in our DFT code, with a search for lower electronic states and Berry phases (95 atoms): 1,274 s on 8 vCPUs (Intel Xeon)."]}